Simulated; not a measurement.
{"formula": "Na4UHf3S8", "space_group": "R-3m", "property": "band gap", "method": {"name": "HSE06, without phonons or spin–orbit coupling", "program": "dft", "known_error": "In our tests HSE06 left no gap in two magnets that are measured to have one of about 1 eV or more."}, "notes": ["The calculation keeps the crystal's symmetry, so it could miss a gap that needs orbitals or charges to order, or atoms to pair.", "The remaining notes are on the crystal's structure and ground state.", "A partly filled 5f shell has several states in r²SCAN, and a calculation can end in one that is up to 0.1 eV per atom above the lowest, with another gap and another ranking of the magnetic orders. In our tests, r²SCAN's volumes for metals with moments on uranium ran from 4% too small to 7% too large.", "DFT can miss strong correlation in the 5f bands of uranium, so the real states at the Fermi level may be quite different.", "r²SCAN can give a metal moments that are too large, or that the real one lacks, and can choose the wrong order."], "caution": "The crystal's structure or ground state is in some doubt; see the notes after the results.", "values": {"band_gap_eV": 0.0}, "structure": {"cell": {"a": 7.445, "c": 20.282}, "sites": [["Na", "3a", 0, 0, 0], ["Na", "9e", 0.5, 0, 0], ["U", "3b", 0, 0, 0.5], ["Hf", "9d", 0.5, 0, 0.5], ["S", "6c", 0, 0, 0.2398], ["S", "18h", 0.1582, 0.8418, 0.0906]], "relaxed_in": "r²SCAN", "starting_structure": "a calculated one from the Alexandria database"}, "ground_state": {"method": "r²SCAN", "program": "dft", "energy_above_hull_meV_per_atom": 45, "band_gap_eV": 0.0, "band_gap_with_spin_orbit_eV": 0.0, "magnetic_order": "antiferromagnetic"}, "notes_on_the_results": {"notes": ["The remaining notes are on the crystal's structure and ground state.", "The ground state's moments on uranium are the spins alone, without the orbital moments that spin–orbit coupling brings. The real moments on uranium, and their order, may be quite different, and in many such metals they vanish."]}, "run_times": {"this_property": ["HSE06 single point with band energies, 3 runs (32 atoms, 24 k-points, bands at 13 k-points, spin-polarised): 54 min to 1.7 h each on 32 vCPUs (Intel Xeon), summing to 3.6 h.", "PBEsol+U single point, 3 runs (32 atoms, 6 k-points, spin-polarised): 43 s to 8.2 min each on 4 vCPUs (Intel Xeon), summing to 9.8 min.", "PBEsol+U search for the lowest filling of the orbitals (32 atoms, 6 k-points, spin-polarised, light settings): 3.5 min on 4 vCPUs (Intel Xeon).", "HSE06 single point with band energies, with its SCF unconverged, 2 runs (32 atoms, 24 k-points, bands at 13 k-points, spin-polarised): 12 to 20 min each on 32 vCPUs (Intel Xeon).", "Together these used 134 vCPU-hours."]}}